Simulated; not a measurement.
{"what": "Modifying a surface, as before an etch: added HF, on a rearranged form of fluorinated hexagonal La₂O₃(0001), with F", "coverage": "2 HF molecules in the cell, which is 1.7 per nm², or 2/9 for each (1×1) cell of the unreconstructed face", "series": "The coverage changes, through 1, 2, 4, 6 and 8 in the cell.", "method": "Plane-wave PAW DFT in our DFT code, with a smooth cutoff centred on 570 eV, a Γ-centred 2×2 mesh, a dipole correction, and Gaussian smearing of 0.02 eV, extrapolated to zero. Slabs and gases were relaxed in r²SCAN+rVV10. RPBE, rev-vdW-DF2 and HSE06 are single points on the r²SCAN+rVV10 structures and lattice, and of those only rev-vdW-DF2 has dispersion. The cell keeps the untreated lattice, so a modified layer can be strained. Energies have no zero-point, thermal or spin–orbit terms, and none is a barrier. Each slab's energy had a search for lower electronic states, spin-polarised ones included (a lighter one in HSE06). Each gas is the lowest of a few shapes, in each functional's own lowest spin, which needn't be the measured ground state.", "starting_surface": "La₃₆F₁₈O₄₅, over 120.3 Å². The slab was cut from the bulk crystal, with 2 layers of five planes, of which the lowest is held. Some of the top layer's O were each exchanged for two F, at places that were sought with the learned potential PET-MAD and ranked in r²SCAN+rVV10. That layer is an oxyfluoride, with about a quarter of the F below the surface. Its back is bare and relaxed. The ending has many forms. This is the lowest that a search found in this cell, and an adsorbate may bring about a lower one. All that, and any count in its name, describes the surface as it was first made. A further search with nothing added, on learned potentials and then in DFT, found a rearranged form, which is the start here. Its energy against the first, in eV a cell, is -5.70 in r²SCAN+rVV10, -5.58 in RPBE and -5.46 in rev-vdW-DF2. Back bonds broken: 10 La–O and 21 La–F. New ones: 32 La–F and 12 La–O. Atoms other than H, N, O, S and halogens that lie over 1.2 Å from the first places that they best match: 9 La (up to 2.3 Å). A real surface needn't have this form.", "search": "Basin hopping with short anneals, on the learned potentials PET-MAD-XS and PET-MAD-S (1.6), which have no spin, tried 3,987 structures, with the added atoms on the surface, in its bonds and beneath it. From the lowest, 200 more were tried on another learned potential. The lowest from a search that began on the surface as it was first made was a start and a candidate too. The lowest structures at a neighbouring coverage (after a further search) were also tried here, first on a learned potential. The surface's own atoms could move, but none was added or lost. A structure didn't count if a molecule had come off (but for a hydride that hydrogen bonds hold), if two like added atoms had bonded, if one lay among the held atoms, or if it stood over 6 Å above the starting top. DFT calculated 21 of them and relaxed 15, with PET-MAD-S choosing the optimiser's steps. The lowest in this cell needn't be the real surface's form, nor one that it can reach.", "known_errors": "This surface's values haven't been checked against measurements. On elemental metals, r²SCAN+rVV10 overbound 14 measured adatoms by a mean 12% of their bonds (0.41 eV), and RPBE erred by 5%. Against nine measured enthalpies of reactions among main-group gases, the bare electronic energies were off by a mean 2% (0.16 eV) in r²SCAN+rVV10, 8% in RPBE, 5% in rev-vdW-DF2 and 2% in HSE06. Against four of tungsten's fluorides, which also lack spin–orbit coupling, r²SCAN+rVV10 overbound by a mean 7% (0.9 eV). Removal energies haven't been checked against measurements, and aren't etch rates. They can jump by several eV between coverages, with how well the hole heals. Of about 1,600 whose remaining atoms another calculation also reached, a fifth were over 10% lower with the rest in its lowest known form. RPBE's removal energies can be far below the others'. In one test each on Si, TiN and HfO₂, relaxing the slabs in RPBE at its own volume raised them by 1, 5 and 19% (up to 0.65 eV), which closed under a fifth of that difference. A second search, twice as hard and from another seed, ended over 0.05 eV a cell above or below the first in 3 of 78 plain overlayers, and in 33 of 76 rebuilt layers. Those 33 differed by a median 3% of the mean reaction energy (0.04 eV), and four by over 10%. On the same structures and one k-point, VASP differed from our DFT code by a mean 0.7% in both 173 reaction energies (0.01 eV) and 100 removal energies (0.03 eV). Lower structures can still have been missed. A rebuilt layer's shift of levels depends on the structure that its search ended in, which all the methods share. In 76 such layers a second search moved it by a mean 22% (0.24 eV) in r²SCAN+rVV10, and by up to 2 eV, with a change of sign. It moved 78 plain overlayers' shifts by a mean 4%, and seven of those by 0.05 to 0.5 eV.", "lowest_structure_in_r²SCAN+rVV10": "Back bonds broken in the cell: 4. Added atoms that lie beneath a neighbour, other than H on N, O or a halogen: 2. Still whole: 0 of the 2 HF.", "reaction_energies_eV (negative is downhill)": [{"reaction": "HF(g) → HF(surface, split or whole)", "mean_from_the_starting_surface": {"r²SCAN+rVV10": -1.39, "RPBE": -0.62, "rev-vdW-DF2": -1.12, "HSE06": -1.07}, "methods_on_its_sign": "they agree", "mean_from_1_to_2_in_the_cell": {"r²SCAN+rVV10": -1.44, "RPBE": -0.79, "rev-vdW-DF2": -1.18, "HSE06": -1.2}}], "taking_off_an_atom": {"about": "The energy to take one atom of the surface into the gas, alone or with ligands from within 5 Å. PET-MAD-S ranked up to 12 unlike atoms that have enough within that reach, mostly with only their own and the nearest others, and DFT relaxed what the easiest of those left behind. That had no further search, so each value is an upper bound on its reaction's energy in this cell. A lone atom was taken from a modified site. Bonds and moves are net changes, since a like atom can drop into the hole. Only these products were tried.", "from_this_surface": [{"leaves_as": "LaF₃(g)", "its_unpaired_electrons_in_r²SCAN+rVV10": 0, "energy_eV": {"r²SCAN+rVV10": 6.33, "RPBE": 3.0, "rev-vdW-DF2": 5.4, "HSE06": 4.81}, "methods_on_the_sign": "they agree", "bonds_cut": {"La–F": 8, "La–O": 3}, "its_ligands": "It had 3 of its 3 ligands already.", "atoms_tried": 9, "largest_move_of_the_rest_Å": 3.38, "with_the_rest_in_its_lowest_known_form": {"about": "Another calculation reached a lower structure of the remaining atoms, by taking LaF₃ off the surface with added HF (2 in the cell), in another structure of that surface. Getting there from this one may take several hops, which weren't calculated.", "energy_eV": {"r²SCAN+rVV10": 5.78, "RPBE": 2.54, "rev-vdW-DF2": 4.85, "HSE06": 4.33}}}, {"leaves_as": "H₂O(g)", "its_unpaired_electrons_in_r²SCAN+rVV10": 0, "energy_eV": {"r²SCAN+rVV10": 1.47, "RPBE": 0.78, "rev-vdW-DF2": 1.25, "HSE06": 1.28}, "methods_on_the_sign": "they agree", "bonds_cut": {"La–O": 2, "O–H": 1}, "net_bonds_gained_by_the_rest": {"La–O": 1}, "its_ligands": "It had 1 of its 2 ligands, and took 1 from other atoms.", "atoms_tried": 3, "largest_move_of_the_rest_Å": 1.49, "with_the_rest_in_its_lowest_known_form": {"about": "Another calculation reached a lower structure of the remaining atoms, as the surface with O replaced by 2 F (1 in the cell). Getting there from this one may take several hops, which weren't calculated.", "energy_eV": {"r²SCAN+rVV10": 0.83, "RPBE": 0.16, "rev-vdW-DF2": 0.62, "HSE06": 0.6}}}]}, "the_modified_layer": {"about": "All in r²SCAN+rVV10, as means over each group. For the surface's own atoms, two numbers are the values before and after the modification. Bonds are judged by distance. A back bond joins two of the starting surface's atoms, other than H and terminal groups, and counts as broken once it's 25% longer or another atom has gone into it. ICOHP (more negative for a stronger covalent bond, and not a bond energy) and the bond order ICOBI come from our DFT code's own, still provisional projection, and compare only between bonds of the same elements. Bader's charges are left out where their basins are in doubt. Löwdin's depend on the projection, and show only trends. An H on an anion can lie near enough to La to count as bonded to it, here and in the removals, which is only a contact.", "added_atoms": [{"atoms": "2 F, bonded to 4 La, with at least one of those over 0.6 Å above it", "height_over_those_Å": -0.11, "Bader_charge_e": -0.81, "Löwdin_charge_e": -0.43, "F–La": {"length_Å": 2.55, "range_Å": [2.35, 2.62], "ICOHP_eV": -2.21, "ICOBI": 0.24}}, {"atoms": "2 H, bonded to 1 O", "height_over_those_Å": 0.64, "Bader_charge_e": 0.56, "Löwdin_charge_e": 0.38, "H–O": {"length_Å": 0.963, "ICOHP_eV": -9.38, "ICOBI": 0.81}}], "lowest_and_highest_added_atom_over_the_starting_top_Å": [-2.05, 1.14], "mean_distance_to_the_nearest_like_added_atom_Å": {"F": 4.34, "H": 2.68}, "the_surface's_atoms": [{"atoms": "6 La, bonded to 1 F of the added atoms", "rise_Å": 0.02, "Bader_charge_e": [2.2, 2.23], "change_of_Löwdin_charge_e": 0.02, "back_bonds_an_atom": {"before": 7.3, "kept": 6.7, "broken": 0.7}, "kept_back_bonds": {"to": "F, O", "length_Å": [2.45, 2.446], "ICOHP_eV": [-3.12, -3.15], "ICOBI": [0.402, 0.404]}}, {"atoms": "1 La, bonded to 2 F of the added atoms", "rise_Å": 0.2, "Bader_charge_e": [2.22, 2.29], "change_of_Löwdin_charge_e": 0.08, "back_bonds_an_atom": {"before": 7.0, "kept": 7.0}, "kept_back_bonds": {"to": "F, O", "length_Å": [2.451, 2.487], "ICOHP_eV": [-3.18, -2.85], "ICOBI": [0.418, 0.36]}}, {"atoms": "2 lifted O, bonded to 1 H of the added atoms", "rise_Å": 2.3, "Bader_charge_e": [-1.37, -1.29], "change_of_Löwdin_charge_e": -0.06, "back_bonds_an_atom": {"before": 4.0, "kept": 2.0, "broken": 2.0}, "kept_back_bonds": {"to": "La", "length_Å": [2.379, 2.462], "ICOHP_eV": [-4.11, -3.41], "ICOBI": [0.599, 0.477]}}], "broken_back_bonds_in_the_cell": 4}, "levels_eV": {"about": "The edges are the highest filled and lowest empty levels on the mesh, from the vacuum over the top face. The whole slab's are often states of its untreated back, so the upper half's take only levels with a third or more of their weight above about the starting slab's middle, and can jump by 1 eV or more as a level crosses that share. They are a thin slab's, which may be surface states, and aren't the bulk's ionisation energy or electron affinity.", "edges": {"r²SCAN+rVV10": {"before": {"whole_slab": [-5.61, -1.07], "upper_half": [-6.32, -1.07]}, "after": {"whole_slab": [-5.67, -1.16], "upper_half": [-6.18, -1.16]}}, "HSE06": {"before": {"whole_slab": [-6.22, -0.87], "upper_half": [-7.08, -0.87]}, "after": {"whole_slab": [-6.3, -0.93], "upper_half": [-6.93, -0.93]}}}, "rise_of_the_vacuum_level_over_the_held_atoms'_potential": {"r²SCAN+rVV10": 0.07, "RPBE": 0.06, "rev-vdW-DF2": 0.06, "HSE06": 0.08}}, "other_structures": {"others_that_r²SCAN+rVV10_relaxed_to_within_0.01_to_0.2_eV_a_cell": 7, "some_with_other_sites_or_bonds (which needn't be the next lowest)": [{"r²SCAN+rVV10_energy_above_this_one_eV_a_cell": 0.01, "added_atoms": "2 F bonded to 3 La, with at least one of those over 0.6 Å above it; 2 H bonded to 1 O. Broken bonds of the surface's own: 11. New ones: 11."}]}, "structure": {"about": "Relaxed in r²SCAN+rVV10, in Cartesian Å, and without its 54 deepest atoms.", "cell": [[11.786, 0.0, 0.0], [-5.893, 10.207, 0.0], [0.0, 0.0, 31.0]], "added": ["H 0.33 9.27 14.45", "H 5.18 1.54 14.36", "F 0.02 8.84 11.27", "F 3.74 2.39 11.26"], "others": ["O 0.20 9.98 13.82", "O 4.67 2.03 13.71", "F 0.05 4.56 13.45", "F 7.82 4.59 13.36", "F 9.85 1.08 13.36", "F 5.88 7.94 13.31", "F -1.91 7.94 13.28", "F 1.95 1.13 13.25", "F 1.99 7.87 13.24", "F 3.89 4.64 13.19", "La 4.01 0.06 12.38", "La 1.90 3.44 12.28", "La -1.94 3.41 12.26", "La 5.95 3.42 12.22", "La 0.01 6.69 12.22", "La 7.90 0.05 12.22", "La -3.93 6.83 12.18", "La -5.87 10.20 12.18", "La 3.94 6.82 12.14", "O 8.01 2.35 11.60", "O 0.01 2.30 11.52", "O -3.91 9.07 11.51", "O -1.94 5.66 11.51", "O 1.91 5.63 11.45", "O 3.94 9.09 11.43", "O 5.91 5.70 11.43", "F 5.85 1.10 11.30", "F -1.97 10.20 9.85", "F -1.96 3.41 9.79", "F 5.87 3.40 9.79", "F 1.94 3.40 9.79", "F 1.95 10.19 9.78", "F 0.01 0.02 9.77", "F -3.90 6.80 9.77", "F -0.01 6.78 9.77", "F 3.90 6.79 9.75", "La -3.92 9.08 8.72", "La 7.85 2.26 8.72", "La 5.89 5.67 8.71", "La 3.92 9.07 8.70", "La 0.00 2.27 8.70", "La -1.97 5.66 8.70", "La 1.95 5.66 8.69", "La 3.93 2.25 8.66", "La -0.01 9.08 8.66"]}, "run_times": ["r²SCAN+rVV10 relaxation of the starting surface in our DFT code, with other functionals' single points, 2 runs (99 atoms): 763 to 1,169 s each on 16 vCPUs (AMD EPYC, Intel Xeon).", "r²SCAN+rVV10 relaxations of a gas in our DFT code, with other functionals' single points, 3 runs (2 to 4 atoms): 230 to 1,851 s each on 8 vCPUs (AMD EPYC, Intel Xeon).", "relaxations with the treatment undone, on the learned potential PET-MAD-S (1.6): 23 s on 16 vCPUs (Intel Xeon 6975P-C).", "HSE06 single points in our DFT code, from r²SCAN+rVV10's states, 2 runs (99 to 103 atoms): 49 to 109 s each on one H100.", "basin hopping on the learned potentials PET-MAD-XS and PET-MAD-S (1.6), 3 runs (103 atoms): 926 to 1,071 s each on 16 vCPUs (AMD EPYC, Intel Xeon).", "random changes to structures, with no calculation: 5 s on 4 vCPUs (AMD EPYC).", "relaxations with a learned potential, and not DFT, 2 runs (103 atoms): 3 to 26 s each on one shared H100.", "r²SCAN+rVV10 relaxations of a coverage's candidates in our DFT code, with other functionals' single points (103 atoms): 5,768 s on 16 vCPUs (AMD EPYC 9755).", "r²SCAN+rVV10 relaxations of the surfaces that products leave behind, in our DFT code, with other functionals' single points (99 atoms): 3,148 s on 16 vCPUs (AMD EPYC 9755)."]}